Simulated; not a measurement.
{"material": "amorphous SiO₂/largely crystalline HfO₂ with an oxide layer of 75% Dy and 25% Sc", "family": "dipole layers between amorphous silica and largely crystalline hafnia", "design": {"dopant": "Sc", "codopant": "Dy", "share": 75}, "added_cations_1e14_per_cm2": {"Dy": 5.44, "Sc": 1.81}, "method": "Learned potentials made this structure. NEP89 quenched the two films, and PET-MAD relaxed them, and then, with every mass set to 25 u, melted the middle of the stack at 5000 K, held it at 3200 K for 4.5 ps, cooled it to 1400 K in 9 ps and then to 100 K, and relaxed it. r²SCAN in our DFT code at 500 eV (PAW, Γ point, dipole correction) then relaxed it for up to 12 steps, towards 0.12 eV/Å. Atoms tagged 0 stayed where the potentials put them, and those tagged 2 moved as one body. The undoped stacks' and crystalline oxides' values were calculated beforehand in our DFT code, with the same PAW files. A threshold shift is the vacuum step of a blank, which is the same stack with a layer of HfO₂, less this stack's. The learned potential is poor for open 4f shells, so it melted Y in place of Dy, and only the DFT relaxation tells the two apart. There Dy is trivalent, with its 4f electrons held in the core, so their levels are left out of the gap.", "check_against_measurements": "This method missed its check: for six elements, differences between mean shifts were 0.32 V off, where 0.25 was allowed and predicting no change gives 0.44. That supports a large change's direction, and not its size. The other quantities are unchecked. Measured with Dy alone, in other stacks: about −0.25 V from a 1 nm cap, of which an unknown share reached the interface (Van Elshocht et al., Journal of Vacuum Science and Technology B 27, 209, 2009). Measured with Sc alone, in other stacks: −0.05 V for a whole film of its oxide, with fixed charge taken out (Adachi et al., ECS Transactions 11(4), 157, 2007).", "limits": "There is no silicon channel, gate metal or fixed charge, and the layer was put at the interface by hand. The potentials have no explicit long-range electrostatics. PET-MAD's energies favour large dipoles more than r²SCAN's do, so it probably exaggerates differences between layers. The slab's free faces can set its gap. The melt's height is fixed by an assumed volume for each oxide, which the added thickness mostly repeats.", "note": "This is one small glass. Its step scatters from glass to glass by 0.6 to 1.2 V, depending on the layer, so only the mean of many is a prediction. A state's shares are as our DFT code divides it among the atoms, and another division would give other shares.", "caution": "Some of these results are doubtful; see the notes after them.", "zero_of_the_shifts": "The blank only adds HfO₂ to HfO₂, which should shift nothing, yet its vacuum step lies 0.26 ± 0.05 V from that of the stack with no layer, for an unknown cause. So the zero of these shifts is unsure by about that much, and those from the blank were mostly more negative than the measured ones.", "threshold_shift_of_all_cells_V": {"mean": -0.432, "standard_error": 0.078, "cells": 127, "mean_from_the_stack_with_no_layer": -0.169}, "r2SCAN": {"vacuum_step_hafnia_less_silica_eV": -1.288, "slab_gap_eV": 4.138, "highest_filled_state_shares": {"O": 0.95, "Si": 0.02, "Hf": 0.01, "Dy": 0.01, "Sc": 0.01}, "lowest_empty_state_shares": {"O": 0.43, "Si": 0.01, "Hf": 0.49, "Dy": 0.04, "Sc": 0.03}, "threshold_shift_V": -0.32, "largest_force_left_eV_per_angstrom": 0.41, "dopants": {"Dy": {"effective_coordination_number": 5.38, "oxygen_bond_angstrom": 2.272, "share_of_its_oxygens_on_Si": 0.56, "share_of_its_oxygens_on_Hf": 0.52}, "Sc": {"effective_coordination_number": 4.31, "oxygen_bond_angstrom": 2.073, "share_of_its_oxygens_on_Si": 0.4, "share_of_its_oxygens_on_Hf": 0.5}}, "Si_O_Si_bridges": 39, "oxygens_on_one_Si": 18, "O_O_bonds": 0}, "structure_from_the_learned_potentials": {"cell_angstrom": [10.5, 10.5, 29.0], "elements": "O O O Si O Si O Si O O O Si Si O Si O Si O O Si O O O Si Si O O O Si Si O Si O Si O Si O Si O Si O O Si O Si O O O O Si O O O O O O O O O O Si O Si O Si O O O O O Si O Hf Hf O Hf O O O O O O Hf O Hf Hf O Hf O Hf O O O O O Hf Hf Hf O O Hf O Hf O O O O Hf Hf O O O Hf O O O Hf O O Hf O O O Hf O O O O O O Hf O Hf O O O Hf O O Hf O O Hf O O O Dy Dy Dy O O O Sc Sc O O O O O Dy Dy O Dy O", "tags": "11101001101000111110100100000011100101010110010010110101001111001000111022211212212212111122111211121212112121212212112221222121211121221212122111111111111111111111", "positions_angstrom": [[2.485, 5.994, 9.985], [3.113, 1.19, 11.89], [4.648, 0.467, 9.856], [3.048, 6.274, 8.474], [5.846, 5.94, 9.841], [3.704, 4.766, 6.009], [3.866, 1.414, 7.52], [3.56, 10.479, 10.964], [7.073, 5.227, 12.101], [5.513, 8.206, 5.394], [5.298, 3.989, 16.335], [8.765, 9.824, 6.327], [5.03, 0.634, 8.336], [2.208, 0.648, 5.571], [7.189, 8.732, 16.38], [4.378, 9.359, 11.806], [5.675, 7.356, 9.076], [6.79, 10.438, 12.318], [8.401, 1.46, 9.867], [8.962, 6.721, 6.518], [6.013, 7.618, 16.177], [8.94, 5.704, 7.798], [10.147, 10.12, 5.483], [1.818, 5.092, 11.157], [7.987, 1.631, 8.314], [7.657, 6.452, 5.548], [0.04, 3.918, 8.955], [5.44, 9.821, 7.445], [5.764, 9.775, 5.838], [8.961, 4.293, 8.595], [9.986, 9.444, 17.934], [5.989, 9.061, 11.751], [1.408, 1.605, 8.867], [3.611, 1.467, 5.919], [2.461, 5.691, 5.406], [5.526, 2.536, 15.626], [8.666, 0.412, 7.517], [9.624, 0.828, 10.705], [1.766, 6.825, 7.653], [1.252, 10.476, 9.042], [6.324, 6.992, 7.592], [8.073, 4.395, 9.975], [3.18, 5.064, 14.148], [6.371, 1.542, 8.387], [6.106, 6.777, 5.986], [9.306, 0.071, 12.07], [8.414, 3.063, 7.665], [5.112, 5.533, 5.583], [2.377, 9.855, 10.015], [1.471, 6.856, 6.044], [6.221, 8.515, 10.132], [10.356, 10.232, 9.797], [4.819, 0.511, 5.243], [2.726, 5.027, 12.512], [8.879, 8.308, 6.923], [4.762, 4.836, 13.807], [3.632, 4.993, 7.63], [3.628, 3.132, 5.597], [0.288, 5.25, 11.565], [0.012, 2.187, 11.011], [8.104, 0.711, 13.004], [6.33, 7.914, 12.792], [1.202, 9.896, 5.989], [1.726, 8.403, 5.51], [6.543, 4.746, 10.651], [1.096, 9.805, 7.594], [4.09, 7.516, 8.673], [7.354, 10.024, 5.51], [5.574, 3.502, 10.798], [2.143, 3.572, 10.544], [0.918, 2.827, 9.801], [10.402, 6.494, 5.776], [4.082, 9.334, 23.323], [9.339, 9.329, 23.336], [5.228, 0.581, 23.757], [3.203, 9.315, 19.57], [1.856, 2.257, 17.917], [0.302, 2.329, 21.939], [9.457, 0.653, 19.841], [5.554, 5.833, 21.938], [5.225, 4.084, 23.753], [4.211, 7.568, 19.947], [4.078, 5.83, 23.323], [8.084, 2.329, 21.752], [5.784, 0.492, 18.062], [1.42, 0.581, 22.221], [1.706, 4.063, 20.073], [0.529, 7.627, 18.402], [4.179, 3.882, 19.503], [8.358, 5.86, 19.654], [0.305, 9.331, 21.94], [8.08, 5.833, 21.752], [1.653, 0.523, 19.966], [9.4, 4.107, 19.665], [6.929, 4.14, 20.125], [1.414, 7.58, 22.217], [5.728, 4.255, 18.247], [2.935, 2.316, 19.656], [6.946, 7.542, 20.152], [2.788, 0.586, 23.696], [0.326, 0.751, 18.305], [10.482, 7.575, 23.751], [3.053, 5.805, 19.605], [5.224, 7.581, 23.754], [2.939, 6.49, 14.846], [4.185, 0.744, 19.455], [8.043, 0.581, 23.714], [5.698, 7.456, 18.481], [4.079, 2.33, 23.325], [2.106, 8.96, 17.89], [2.827, 5.827, 21.734], [4.662, 2.101, 14.326], [1.416, 4.079, 22.218], [2.833, 9.342, 21.736], [6.678, 2.386, 18.286], [5.56, 9.334, 21.944], [8.205, 2.399, 19.619], [8.723, 0.409, 14.503], [2.785, 4.082, 23.692], [9.336, 2.327, 23.335], [0.3, 5.828, 21.935], [6.753, 10.284, 16.371], [8.039, 7.582, 23.709], [6.67, 4.082, 22.234], [10.481, 4.078, 23.753], [4.738, 9.221, 18.108], [2.832, 2.329, 21.735], [7.029, 5.8, 18.135], [2.785, 7.583, 23.686], [9.427, 2.221, 17.892], [8.458, 9.342, 19.676], [4.451, 5.919, 18.098], [9.334, 5.827, 23.334], [8.192, 2.329, 12.878], [8.038, 4.08, 23.708], [8.088, 9.339, 21.753], [9.587, 6.16, 15.8], [10.486, 0.578, 23.756], [1.705, 7.628, 20.09], [6.674, 0.582, 22.238], [8.556, 5.638, 14.214], [5.559, 2.331, 21.945], [6.669, 7.582, 22.235], [1.721, 5.948, 18.113], [9.55, 7.614, 19.869], [6.938, 0.373, 19.89], [0.409, 4.126, 18.076], [10.323, 9.625, 15.326], [4.18, 3.014, 12.304], [7.441, 8.663, 18.039], [2.109, 9.8, 15.104], [10.006, 4.17, 15.982], [2.614, 8.118, 15.908], [9.027, 2.249, 15.764], [2.494, 3.71, 14.769], [0.338, 1.044, 16.158], [7.13, 2.428, 15.555], [9.605, 6.125, 17.845], [8.526, 8.143, 15.641], [6.392, 6.263, 14.023], [2.645, 1.646, 15.563], [0.602, 7.526, 16.024], [9.0, 4.296, 12.366], [4.629, 1.564, 16.737]]}, "structure_after_r2SCAN": {"cell_angstrom": [10.5, 10.5, 29.0], "elements": "O O O Si O Si O Si O O O Si Si O Si O Si O O Si O O O Si Si O O O Si Si O Si O Si O Si O Si O Si O O Si O Si O O O O Si O O O O O O O O O O Si O Si O Si O O O O O Si O Hf Hf O Hf O O O O O O Hf O Hf Hf O Hf O Hf O O O O O Hf Hf Hf O O Hf O Hf O O O O Hf Hf O O O Hf O O O Hf O O Hf O O O Hf O O O O O O Hf O Hf O O O Hf O O Hf O O Hf O O O Dy Dy Dy O O O Sc Sc O O O O O Dy Dy O Dy O", "tags": "11101001101000111110100100000011100101010110010010110101001111001000111022211212212212111122111211121212112121212212112221222121211121221212122111111111111111111111", "positions_angstrom": [[2.419, 5.952, 9.935], [2.971, 0.878, 12.047], [4.562, 0.499, 9.872], [3.048, 6.274, 8.474], [5.767, 5.835, 9.792], [3.704, 4.766, 6.009], [3.866, 1.414, 7.52], [3.524, 10.318, 10.959], [6.966, 4.916, 11.986], [5.513, 8.206, 5.394], [5.226, 3.51, 15.923], [8.765, 9.824, 6.327], [5.03, 0.634, 8.336], [2.208, 0.648, 5.571], [7.046, 8.329, 15.907], [4.377, 9.166, 11.696], [5.666, 7.278, 9.061], [6.78, 10.225, 12.214], [8.378, 1.457, 9.876], [8.962, 6.721, 6.518], [5.941, 7.13, 15.814], [8.94, 5.704, 7.798], [10.147, 10.12, 5.483], [1.742, 5.094, 11.128], [7.987, 1.631, 8.314], [7.657, 6.452, 5.548], [0.04, 3.918, 8.955], [5.44, 9.821, 7.445], [5.764, 9.775, 5.838], [8.961, 4.293, 8.595], [9.825, 8.994, 17.451], [5.985, 8.852, 11.69], [1.45, 1.586, 8.905], [3.611, 1.467, 5.919], [2.461, 5.691, 5.406], [5.523, 2.058, 15.246], [8.666, 0.412, 7.517], [9.603, 0.769, 10.662], [1.766, 6.825, 7.653], [1.27, 10.453, 9.03], [6.324, 6.992, 7.592], [8.039, 4.341, 9.918], [3.169, 4.747, 13.938], [6.371, 1.542, 8.387], [6.106, 6.777, 5.986], [9.303, -0.114, 11.944], [8.414, 3.063, 7.665], [5.112, 5.533, 5.583], [2.361, 9.745, 9.971], [1.471, 6.856, 6.044], [6.262, 8.415, 10.078], [10.349, 10.23, 9.721], [4.819, 0.511, 5.243], [2.624, 5.244, 12.45], [8.879, 8.308, 6.923], [4.711, 4.491, 13.458], [3.632, 4.993, 7.63], [3.628, 3.132, 5.597], [0.185, 5.112, 11.486], [-0.02, 2.14, 10.996], [8.093, 0.401, 12.926], [6.292, 7.675, 12.704], [1.202, 9.896, 5.989], [1.726, 8.403, 5.51], [6.452, 4.586, 10.511], [1.096, 9.805, 7.594], [4.09, 7.516, 8.673], [7.354, 10.024, 5.51], [5.539, 3.3, 10.528], [2.126, 3.528, 10.596], [0.907, 2.81, 9.804], [10.402, 6.494, 5.776], [3.978, 8.846, 22.877], [9.234, 8.841, 22.889], [5.124, 0.093, 23.311], [3.059, 8.867, 19.136], [1.705, 1.822, 17.602], [0.198, 1.841, 21.492], [9.371, 0.185, 19.393], [5.45, 5.345, 21.492], [5.12, 3.596, 23.306], [4.092, 7.126, 19.492], [3.974, 5.343, 22.876], [7.98, 1.841, 21.306], [5.662, -0.069, 17.561], [1.315, 0.093, 21.774], [1.616, 3.601, 19.652], [0.399, 7.174, 18.002], [4.076, 3.399, 19.073], [8.241, 5.376, 19.218], [0.201, 8.843, 21.494], [7.975, 5.345, 21.305], [1.564, 0.034, 19.565], [9.28, 3.618, 19.227], [6.825, 3.662, 19.672], [1.31, 7.092, 21.77], [5.633, 3.774, 17.838], [2.856, 1.825, 19.226], [6.833, 7.069, 19.681], [2.684, 0.098, 23.25], [0.275, 0.29, 17.844], [10.377, 7.088, 23.304], [2.944, 5.318, 19.172], [5.12, 7.094, 23.307], [3.081, 6.008, 14.914], [4.087, 0.225, 18.957], [7.938, 0.094, 23.267], [5.565, 6.991, 18.038], [3.975, 1.843, 22.879], [1.856, 8.639, 17.508], [2.723, 5.34, 21.287], [4.811, 1.73, 13.828], [1.311, 3.591, 21.772], [2.729, 8.854, 21.289], [6.493, 1.847, 17.899], [5.455, 8.846, 21.497], [8.088, 1.893, 19.155], [8.664, -0.09, 14.359], [2.68, 3.594, 23.245], [9.232, 1.839, 22.889], [0.195, 5.34, 21.489], [6.434, 9.788, 15.721], [7.935, 7.094, 23.262], [6.566, 3.594, 21.788], [10.377, 3.59, 23.306], [4.452, 8.685, 17.512], [2.728, 1.841, 21.288], [6.919, 5.342, 17.696], [2.681, 7.095, 23.239], [9.336, 1.744, 17.44], [8.341, 8.923, 19.238], [4.358, 5.43, 17.699], [9.229, 5.339, 22.888], [8.348, 2.019, 12.981], [7.934, 3.592, 23.262], [7.984, 8.851, 21.306], [9.585, 5.714, 15.461], [10.381, 0.09, 23.309], [1.588, 7.169, 19.655], [6.57, 0.094, 21.791], [8.425, 5.264, 13.976], [5.454, 1.843, 21.498], [6.565, 7.094, 21.789], [1.604, 5.496, 17.712], [9.404, 7.17, 19.419], [6.821, -0.102, 19.49], [0.332, 3.626, 17.688], [10.315, 9.129, 15.042], [4.092, 2.829, 12.017], [7.147, 8.495, 17.604], [2.155, 9.286, 14.675], [10.056, 3.755, 15.535], [2.688, 7.754, 15.721], [9.044, 1.83, 15.295], [2.508, 3.269, 14.172], [0.395, 0.59, 15.718], [7.122, 1.941, 15.335], [9.494, 5.642, 17.451], [8.44, 7.72, 15.314], [6.295, 5.922, 13.86], [2.754, 1.017, 14.651], [0.588, 7.075, 15.677], [8.929, 4.04, 12.225], [4.517, 1.045, 16.206]]}, "notes_on_the_results": {"known_limit": "Where our DFT code holds a lanthanide's 4f shell in the core, it uses pslibrary's PAW files with an added f projector. That projector was set by agreement with VASP, so a repeat in VASP isn't wholly independent. "}, "run_times": ["melt and quench of 2 cells with the learned potential PET-MAD, 64 runs (164 atoms): 2,870 to 5,125 s each on 4 vCPUs (AMD EPYC).", "r²SCAN relaxation in our DFT code, 128 runs (164 atoms): 122 to 1,159 s each on 16 vCPUs (AMD EPYC, Intel Xeon).", "HSE06 single point in our DFT code, 4 runs (164 atoms): 461 to 818 s each on 16 vCPUs (AMD EPYC, Intel Xeon)."]}